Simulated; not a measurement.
{"film": "Ir", "face": "Ir(111)", "precursor": "Ir(MeCp)(cod)", "co_reactants": ["H2O"], "abbreviations": {"MeCpH": "1-methylcyclopentadiene, C6H8", "MeCp": "methylcyclopentadienyl, C6H7", "cod": "1,5-cyclooctadiene, C8H12"}, "about": "A calculated cycle of thermal atomic layer deposition (ALD), in growth on one face of the film itself, so it says nothing of nucleation on another material. Its values are calculated, and use a measurement only where they say so. The precursor and the process may never have been tried, and volatility wasn't calculated. * marks an adsorbed species, (g) a gas and (s) a solid. Formulas show which atoms are joined, and no multiple bonds.", "caveat": "In rev-vdW-DF2's tests of this slab with Cl, CO and an adatom, a finer k-mesh than the energies' moved an energy of adsorption by up to 0.02 eV (1.0%), a wider cell (where the site was the same) by 0.05 eV (2.3%), and more held layers by 0.06 eV (2.9%), where the percentages are of those energies' mean size.", "series": ["Thermal ALD on Ir(111) with H2O, in which the metal's precursor changes", "Thermal ALD on Ir(111) from Ir(MeCp)(cod), in which the co-reactant changes", "Thermal ALD from Ir(MeCp)(cod) and H2O, in which the film or its face changes"], "conditions": "Ir(MeCp)(cod) at 10 Pa for 2 s, then H2O at 100 Pa for 10 s, each followed by 5 s in vacuum.", "method": {"slab": "The slab was cut from the crystal at rev-vdW-DF2's lattice (a = 3.859 Å), and is 11.1 Å thick, with its lowest 67% of atoms held.", "dft": "Plane-wave PAW DFT in our DFT code. Each adsorbed fragment and each step was calculated alone on a slab about 11 to 14 Å wide. Learned potentials proposed poses and paths, and rev-vdW-DF2 gave the structures and the adsorbates' harmonic vibrations. r²SCAN+rVV10, optB88-vdW and RPBE are single points on those. optB88-vdW is close kin to rev-vdW-DF2, so their agreement shows little. RPBE has no dispersion, and can leave a molecule unbound on those structures, which acts as a false barrier to its landing, so its kinetics means little for bulky precursors.", "network": "The steps were listed by rule: the loss of each ligand, the scissions of small fragments, chosen transfers of H and of ligands, and the ways to volatile products. A step outside that list may be faster. A metal complex or silane that any of our cycles doses is taken only in the pose in which it lands, even where a step makes it on the face. Some have a form that is lower by 0.2 to about 2 eV, so such a step can be far too slow. A larger ligand breaks down only by the one or two routes that a rough search with the learned potential PET-MAD found easiest, and takes H in one order. That choice matters: for one Ru precursor, adding other cycles' carbon fragments cut the growth 7 to 600 times, and the precursor's own deposition thousands of times.", "rates": "Harmonic transition-state theory, on the adsorbates' own modes less a saddle's lowest, with those under 50 cm⁻¹ raised to that, and ideal gases with their full entropy. There's no tunnelling, and equivalent paths count once. Diffusion and a molecule's landing in its adsorbed state are assumed to have no barrier. An atom joins or leaves a solid, with no barrier, as a bare adatom. On a flat face a lone one usually lies well above the solid, so the last ligand may leave more easily at a real step or island. A metal atom can also do so with one of the face's O, as at a kink, and in a further run with one halogen. Either can give etching, which may or may not be real. Where DFT's layers of a compound film's own elements, or of Al or Zn, gather into islands, atoms also pass straight between those and the solids, which can speed etching as well as growth, though a step's values are a lone adatom's. Other atoms first have to leave theirs.", "simulation": "Our own mean-field rate equations, with 15 sites a nm² and nothing fitted to measurements, ran from the clean face for up to 100 cycles. Residues can go on building up for thousands, so even a growth that isn't marked as still changing may later fall, or stop. By-products never return, one with a metal, Si or B but no C or H leaves no faster than its vapour pressure in that functional allows (where it isn't also a reactant, and the calculated solids and 100 Pa of O2 can make it up; RPBE's is often many powers of ten above the others', and can give false etching), and the face keeps its structure. In a cycle, residues stay on top and block the face, and a solid that their chemical potentials favour is only noted. The precursor was also run by itself, on the steps that all its cycles on this face share, and once more with its metal's carbides, nitrides, oxides and phosphides free to grow and one atomic layer of the film within reach. Any carbon of its own can also become graphite, with no barrier, in a third such run, and in no other. In those three its own O, and its N except on a nitride, are crowded as its other fragments are. No other solid has a surface of its own, so the model can miss the growth of an oxide that ends a real window. The cycles ended sooner only where they repeated exactly, or were very slow to integrate. Any others are marked as still changing if their deposit varied by over 5% plus 0.005 atoms a nm² in the last 30, unless they swing. A swing's mean can depend on the time steps. Bare foreign adatoms that are under 1e-20 a site name no solid, unless the face also holds islands of them, or bare carbon chains.", "crowding": "A fragment's binding weakens as in DFT's layers of it, or of one with the same two or more atoms other than H, and steeply beyond the densest, which a small cell can make too sharp for a large ligand. Any other, and NH3, is raised by the layer's spreading pressure times its van der Waals footprint, and if it's volatile by at most its binding. Any attraction in DFT's layers is left out, unless single atoms gather into islands. A gas with a calculated vapour pressure counts as volatile above 1e-4 Pa, a sharp switch that can itself start or stop the growth. Only this cycle's own layers lend their curves, so another cycle on this face may crowd the same fragment differently. A molecule that may lie on top of the layer takes almost no room, so one that evaporates slowly can pile up past a layer. A metal complex's saddle is raised as its reactants are, and any other by the mean of its two sides. There are no hydrogen bonds between unlike species, so NH3 and H2O are hindered too much. In 5678 of our rev-vdW-DF2 calculations of a fragment or a saddle in a layer of another, made after this rule was chosen, the mean rise was 0.52 eV, and 0.80 eV by this rule, whose mean error was 0.50 eV (77% of the rises' mean size). 40% of those layers were of O, CO, Cl or F, and 75% on pure metals. A full layer can jam, since a step's products need their whole size in it, which can give a false lack of growth. Growth can be very sensitive to those sizes: making one residue 7% smaller cut one cycle's a hundredfold, and giving fragments that differ only in H their own sizes, in place of one, moved some onsets by over 200 K, in several functionals alike. The model also assumes that H crowds only H, that bare metal atoms crowd only each other, that a co-reactant's own O, N, halogen, Si, B, Al or Zn species crowd only each other (but for O beside a halide or oxide precursor), and that all the rest crowd each other. In DFT's layers those groups do crowd each other. The assumption stands in for a real layer's defects and for reactions on top of it, so the groups' amounts can add up to more than a real face holds. One further run has a single group. Where a layer was calculated in two cells, and its lone fragment binds more strongly in the wider one than in the narrower, that gain counts as part of the crowding here, also for the fragments that take its curve, and so isn't in the printed steps."}, "checks_against_measurements": ["This model missed our pass mark against published processes (70% of each outcome right, and temperatures within 50 K, better than guessing their median and 75% in order). So did an earlier version, whose cases guided its changes. It ran at its own doses, on flat faces, and is fitted to no case, but wasn't built blind to any. Growth counted, self-limited or not, at any temperature that the paper tried, unless one foreign solid stayed favoured. The figures are rev-vdW-DF2's. Its new cases are too few for a pass. Of 6 processes that grew the metal, it grew it in 3, but all of those are just old cases with one more dose. In 6 that grew an oxide or a nitride, it grew no metal, but nothing else either. For 7 precursors, its temperatures of decomposition were a mean 219 K from the published ones (42% of the absolute temperature; +162 K with its sign), or 120 K (23%; +40 K) if their carbon can become graphite, against 85 K for guessing their median. Many of the published ones are only upper bounds, and one is disputed. On the old cases, which are no test of the changes, it grew the metal in 19 of the 24 that did (RPBE in 4, and rev-vdW-DF2 in 2 if every adsorbate crowds every other), and wrongly in 3 of the 11 that didn't. It was off by 78 K (16%; +58 K) in 18 lowest reported temperatures of growth, against 47 K for guessing, and by 267 K (50%; +255 K) in 8 of decomposition, or 126 K (24%; +37 K) with graphite, against 86 K. Temperatures outside 50 to 650 °C count as those ends, and without graphite 9 of the 15 precursors didn't decompose below 650 °C. Most of the processes that grew the metal burn the ligands of Ru, Rh or Ir, and none confirms the model's growth from a chloride, or of a silicide or an aluminide.", "Against the tabulated enthalpies of 26 whole reactions of 12 precursors (halides, carbonyls and RuO₄), for each molecule of precursor, the mean absolute error was 1.57 eV (47% of the mean size) in rev-vdW-DF2, 1.59 (47%) in r²SCAN+rVV10, 1.94 (57%) in optB88-vdW and 1.76 (52%) in RPBE. Every one was too far uphill in every method, so the methods' spread doesn't show this error. VASP repeated three of them in all but RPBE, and was a further 0.05 to 0.36 eV uphill (2% to 13% of the error). In rev-vdW-DF2, 93 differences between them of over 0.3 eV (5.1 on average) were 15% off, and 95% had the right sign. So rev-vdW-DF2 missed our pass mark (0.5 eV and 15%). For 3 that burn two precursors' ligands, the mean absolute error was 5.53 eV (8.9% of the mean size) in rev-vdW-DF2, 4.46 (7.1%) in r²SCAN+rVV10, 5.67 (9.1%) in optB88-vdW and 4.88 (7.8%) in RPBE. So rev-vdW-DF2 missed our pass mark (the same).", "Against 15 barriers of small molecules on Ru, Rh, Ir and NiAl, derived from measurements (three are those of functionals that match molecular beams, one of them RPBE), the mean absolute error was 0.41 eV (46% of the mean size) in rev-vdW-DF2, 0.50 (55%) in r²SCAN+rVV10, 0.35 (39%) in optB88-vdW and 0.16 (18%) in RPBE. On average rev-vdW-DF2 put the 7 from the gas 0.56 eV (77%) too low, the 5 splittings on the surface 0.29 eV (31%) too low and the 3 recombinations 0.28 eV (22%) too high. In rev-vdW-DF2, 29 differences between them of over 0.2 eV (0.87 on average) were 58% off, and 86% had the right sign. So rev-vdW-DF2 missed our pass mark (0.2 eV and 25%, with differences under 50% off and 85% right in sign). RPBE met it. Trends between faces are barely tested. No measured case had a halogen, a precursor or a large ligand, or was on Mo or a silicide.", "Against 9 binding energies of H, O and small molecules on Ru, Rh and Ir, derived from measurements, the mean absolute error was 0.33 eV (29% of the mean size) in rev-vdW-DF2, 0.49 (43%) in r²SCAN+rVV10, 0.33 (29%) in optB88-vdW and 0.29 (25%) in RPBE. In rev-vdW-DF2, all of them were too strong. RPBE's error is mostly that of NH₃ and two alkanes, which it binds too weakly or not at all. In rev-vdW-DF2, 7 differences between them of over 0.2 eV (0.61 on average) were 25% off, and 100% had the right sign. So rev-vdW-DF2 missed our pass mark (0.2 eV and 25%, with differences under 50% off and 85% right in sign). Trends between faces are barely tested. No measured case had a halogen, a precursor or a large ligand, or was on Mo or a compound."], "this_network": {"fragments": 84, "steps": {"with a saddle": 111, "with no saddle on their lowest proposed path": 1, "with an estimated top": 3}, "layers": 12}, "how_steps_are_given": "Each functional's list is the reaction energy and the barrier (electronic, in eV), and log10 of the rate constant per second at 200, 300 and 400 °C. All are for the bare face, and count from reactants that lie apart, so crowding changes them. A rate is the constant times each reactant's coverage, and a landing's is for one site at its dose's pressure. The bonds and the prefactor are rev-vdW-DF2's, and the prefactor goes with the electronic barrier at 300 °C. The lists of fastest steps rank only scissions, chosen transfers and desorption, and not additions or most other reverse steps, which may be faster.", "cycle": {"simulation": "rev-vdW-DF2's at 450 °C", "outcome": "self-limited growth, with solid C favoured", "its mean cycle's balance for each Ir atom, to two figures, without traces but with side reactions, which an endless supply of gas can make huge": "Ir(MeCp)(cod)(g) + 32 H2O(g) → Ir(s) + 0.056 cyclo[C(CH2)CHCHCHCH](g) + 13 CO2(g) + 0.26 CO(g) + 41 H2(g) + 2.4 O2(g)", "route": "One closed route along that cycle's net flows, for one unit of Ir. Others run beside it, so its net reaction needn't be the balance.", "net": {"reaction": "Ir(MeCp)(cod)(g) + 28 H2O(g) → Ir(s) + 14 CO2(g) + 75/2 H2(g)", "electronic energy, and free energy at 200, 300 and 400 °C with each gas at 1 bar, in eV": {"rev-vdW-DF2": [12.97, -5.37, -7.81, -10.36], "r²SCAN+rVV10": [15.96, -2.39, -4.83, -7.38], "optB88-vdW": [11.43, -6.92, -9.36, -11.9], "RPBE": [11.41, -6.94, -9.38, -11.92]}, "agreement": "The functionals agree on the sign at 300 °C, where they differ by up to 4.55 eV, or 58% of its mean size.", "by_other_methods": {"about": "Enthalpy at 298 K, partly from measurement. The gases and the solid's free atoms are in each method, in Gaussians, with rev-vdW-DF2's vibrations. The atoms condense by their elements' measured enthalpies of sublimation (CRC Handbook, 2000), and a compound forms from its elements in rev-vdW-DF2. It has no spin–orbit coupling, whose lowering of a heavy atom would put deposition further downhill. No rate or simulation uses it. Against the tabulated enthalpies of 12 reductions of gaseous halides and oxides by H₂, the mean absolute error was 0.46 eV (20% of the mean size) in ωB97M-V, 0.55 (23%) in ωB97M(2) and 0.35 (15%) in CCSD(T). So ωB97M-V missed our pass mark (0.5 eV and 15%). On the 26 reactions by which the slabs' methods were checked, the mean absolute error was 0.72 eV (21% of the mean size) in ωB97M-V, 0.85 (25%) in ωB97M(2) and 0.32 (9.4%) in CCSD(T). On the 3 that burn ligands, the mean absolute error was 1.68 eV (2.7% of the mean size) in ωB97M-V, 1.68 (2.7%) in ωB97M(2) and 0.32 (2.1%) in CCSD(T) (on the 1 that gave a value). No scored case had Rh or Ir.", "enthalpy_at_25_°C_eV": {"CCSD(T)": 12.3, "ωB97M-V": 12.12, "ωB97M(2)": 11.87}}}, "doses": [{"dose": "Ir(MeCp)(cod)", "sum": "Ir(MeCp)(cod)(g) → Ir(s) + CCHCHCHC* + 9/4 CCHCHC* + 23/4 H2(g)", "steps": [{"step": "Ir(MeCp)(cod)(g) → Ir(MeCp)(cod)*", "rev-vdW-DF2": [-1.29, 0.0, 3.6, 3.6, 3.5], "r²SCAN+rVV10": [-1.65, 0.0, 3.6, 3.6, 3.5], "optB88-vdW": [-1.37, 0.0, 3.6, 3.6, 3.5], "RPBE": [0.44, 0.44, -6.0, -5.1, -4.5]}, {"step": "Ir(MeCp)(cod)* → Ir(cyclo[CCH2CH2CHCHCH2CH2CH])(MeCp)* + H*", "note": "Its lowest proposed path had no saddle. Any further barrier is the height of a pose on that path over the lowest one.", "rev-vdW-DF2": [-2.64, 10.0, 10.4, 10.7], "r²SCAN+rVV10": [-3.0, 0.13, 12.0, 12.0, 12.1], "optB88-vdW": [-2.48, 0.55, 7.5, 8.3, 8.9], "RPBE": [-1.18, 1.57, -3.4, -0.6, 1.3], "log10_prefactor": 13.1}, {"step": "Ir(cyclo[CCH2CH2CHCHCH2CH2CH])(MeCp)* → Ir(MeCp)* + cyclo[CCH2CH2CHCHCH2CH2CH]*", "note": "Its top isn't a converged saddle, but is held where a learned potential's was.", "rev-vdW-DF2": [0.08, 1.78, -4.5, -1.2, 1.1], "r²SCAN+rVV10": [0.06, 1.84, -5.1, -1.7, 0.7], "optB88-vdW": [0.09, 1.72, -3.8, -0.7, 1.6], "RPBE": [-0.41, 1.53, -1.9, 0.9, 2.9], "log10_prefactor": 14.4}, {"step": "cyclo[CCH2CH2CHCHCH2CH2CH]* → cyclo[CCH2CH2CHCCH2CH2CH]* + H*", "rev-vdW-DF2": [-0.47, 0.14, 12.6, 12.7, 12.7], "r²SCAN+rVV10": [-0.57, 0.07, 13.0, 13.1, 13.1], "optB88-vdW": [-0.37, 0.25, 11.4, 11.7, 11.8], "RPBE": [-0.28, 0.3, 10.9, 11.2, 11.5], "bonds_at_the_saddle": "C–H 1.40 Å", "log10_prefactor": 13.9}, {"step": "cyclo[CCH2CH2CHCCH2CH2CH]* → cyclo[CCH2CH2CHCCHCH2CH]* + H*", "rev-vdW-DF2": [-0.38, 0.32, 10.5, 11.0, 11.3], "r²SCAN+rVV10": [-0.43, 0.3, 10.7, 11.1, 11.4], "optB88-vdW": [-0.33, 0.41, 9.6, 10.2, 10.7], "RPBE": [-0.3, 0.4, 9.7, 10.3, 10.7], "bonds_at_the_saddle": "C–H 1.51 Å", "log10_prefactor": 13.8}, {"step": "cyclo[CCH2CH2CHCCHCH2CH]* → cyclo[CCCH2CH2CCHCH2CH]* + H*", "rev-vdW-DF2": [-0.29, 0.32, 10.6, 11.1, 11.4], "r²SCAN+rVV10": [-0.42, 0.21, 11.7, 12.0, 12.2], "optB88-vdW": [-0.24, 0.41, 9.7, 10.3, 10.8], "RPBE": [-0.27, 0.36, 10.2, 10.8, 11.2], "bonds_at_the_saddle": "C–H 1.46 Å", "log10_prefactor": 13.9}, {"step": "cyclo[CCCH2CH2CCHCH2CH]* → cyclo[CCCH2CH2CCCH2CH]* + H*", "rev-vdW-DF2": [-0.07, 0.69, 6.9, 8.0, 8.8], "r²SCAN+rVV10": [-0.18, 0.62, 7.6, 8.6, 9.3], "optB88-vdW": [-0.02, 0.77, 6.0, 7.3, 8.2], "RPBE": [-0.04, 0.74, 6.3, 7.5, 8.4], "bonds_at_the_saddle": "C–H 1.39 Å", "log10_prefactor": 14.0}, {"step": "cyclo[CCCH2CH2CCCH2CH]* → CCH2CH2CCCH2CHC*", "rev-vdW-DF2": [-0.8, 1.03, 2.8, 4.6, 5.9], "r²SCAN+rVV10": [-0.93, 1.01, 2.9, 4.7, 6.0], "optB88-vdW": [-0.78, 1.07, 2.3, 4.3, 5.6], "RPBE": [-0.93, 1.03, 2.8, 4.6, 5.9], "bonds_at_the_saddle": "C–C 1.93 Å", "log10_prefactor": 13.6}, {"step": "CCH2CH2CCCH2CHC* → CCH2CH2CCCHCHC* + H*", "rev-vdW-DF2": [0.07, 1.09, 3.6, 5.4, 6.6], "r²SCAN+rVV10": [0.11, 1.2, 2.4, 4.3, 5.7], "optB88-vdW": [0.02, 1.11, 3.4, 5.1, 6.4], "RPBE": [0.02, 1.12, 3.2, 5.0, 6.3], "bonds_at_the_saddle": "C–H 1.46 Å", "log10_prefactor": 14.9}, {"step": "CCH2CH2CCCHCHC* → CCH2CH2C* + CCHCHC*", "rev-vdW-DF2": [-0.35, 1.54, -2.4, 0.3, 2.3], "r²SCAN+rVV10": [-0.51, 1.61, -3.2, -0.3, 1.7], "optB88-vdW": [-0.17, 1.6, -3.1, -0.3, 1.8], "RPBE": [-0.23, 1.59, -3.0, -0.1, 1.9], "bonds_at_the_saddle": "C–C 1.94 Å", "log10_prefactor": 13.9}, {"step": "Ir(MeCp)* → Ir(cyclo[C(CH2)CHCHCHCH])* + H*", "rev-vdW-DF2": [0.12, 0.96, 3.4, 4.9, 6.0], "r²SCAN+rVV10": [0.01, 1.03, 2.7, 4.4, 5.5], "optB88-vdW": [0.18, 0.98, 3.2, 4.8, 5.9], "RPBE": [0.49, 1.1, 1.9, 3.7, 5.0], "bonds_at_the_saddle": "C–H 1.94 Å", "log10_prefactor": 13.4}, {"step": "Ir(cyclo[C(CH2)CHCHCHCH])* → Ir* + cyclo[C(CH2)CHCHCHCH]*", "rev-vdW-DF2": [0.07, 1.01, 1.9, 3.5, 4.7], "r²SCAN+rVV10": [0.05, 1.06, 1.4, 3.1, 4.4], "optB88-vdW": [0.14, 1.14, 0.5, 2.4, 3.8], "RPBE": [0.63, 1.66, -5.0, -2.1, -0.1], "bonds_at_the_saddle": "Ir–C 2.20 Å", "log10_prefactor": 12.5}, {"step": "cyclo[C(CH2)CHCHCHCH]* → cyclo[C(CH)CHCHCHCH]* + H*", "rev-vdW-DF2": [0.59, 1.1, 2.6, 4.4, 5.7], "r²SCAN+rVV10": [0.54, 1.11, 2.6, 4.4, 5.7], "optB88-vdW": [0.68, 1.21, 1.4, 3.4, 4.9], "RPBE": [0.67, 1.19, 1.7, 3.7, 5.1], "bonds_at_the_saddle": "C–H 1.51 Å", "log10_prefactor": 14.1}, {"step": "cyclo[C(CH)CHCHCHCH]* → cyclo[C(C)CHCHCHCH]* + H*", "rev-vdW-DF2": [0.02, 0.63, 7.7, 8.7, 9.4], "r²SCAN+rVV10": [-0.04, 0.61, 8.0, 8.9, 9.6], "optB88-vdW": [0.08, 0.71, 6.9, 8.0, 8.8], "RPBE": [0.07, 0.69, 7.1, 8.2, 9.0], "bonds_at_the_saddle": "C–H 1.49 Å", "log10_prefactor": 14.3}, {"step": "cyclo[C(C)CHCHCHCH]* → cyclo[C(C)CCHCHCH]* + H*", "rev-vdW-DF2": [0.34, 0.98, 4.6, 6.3, 7.4], "r²SCAN+rVV10": [0.34, 1.02, 4.2, 5.9, 7.1], "optB88-vdW": [0.28, 0.96, 4.9, 6.5, 7.6], "RPBE": [0.17, 0.84, 6.1, 7.5, 8.5], "bonds_at_the_saddle": "C–H 1.47 Å", "log10_prefactor": 14.9}, {"step": "cyclo[C(C)CCHCHCH]* → CCHCHCHCC*", "rev-vdW-DF2": [-0.29, 0.95, 4.1, 5.8, 7.0], "r²SCAN+rVV10": [-0.3, 1.03, 3.2, 5.1, 6.4], "optB88-vdW": [-0.37, 0.93, 4.3, 6.0, 7.2], "RPBE": [-0.51, 0.8, 5.7, 7.1, 8.2], "bonds_at_the_saddle": "C–C 1.96 Å", "log10_prefactor": 14.2}, {"step": "CCHCHCHCC* → CCHCHCHC* + C*", "rev-vdW-DF2": [-0.56, 0.9, 4.0, 5.6, 6.7], "r²SCAN+rVV10": [-0.75, 0.92, 3.8, 5.4, 6.6], "optB88-vdW": [-0.4, 1.0, 3.0, 4.8, 6.0], "RPBE": [-0.23, 1.04, 2.5, 4.4, 5.7], "bonds_at_the_saddle": "C–C 1.92 Å", "log10_prefactor": 13.5}, {"step": "CCH2CH2C* → CCH2CHC* + H*", "rev-vdW-DF2": [0.28, 0.99, 3.7, 5.4, 6.5], "r²SCAN+rVV10": [0.16, 0.93, 4.4, 5.9, 6.9], "optB88-vdW": [0.35, 1.08, 2.8, 4.6, 5.9], "RPBE": [0.43, 1.15, 2.1, 4.0, 5.3], "bonds_at_the_saddle": "C–H 1.63 Å", "log10_prefactor": 14.1}, {"step": "CCH2CHC* → CCHCHC* + H*", "rev-vdW-DF2": [-0.14, 0.8, 5.8, 7.1, 8.0], "r²SCAN+rVV10": [-0.23, 0.75, 6.4, 7.6, 8.4], "optB88-vdW": [-0.08, 0.9, 4.8, 6.2, 7.3], "RPBE": [-0.02, 0.93, 4.5, 6.0, 7.0], "bonds_at_the_saddle": "C–H 1.47 Å", "log10_prefactor": 14.1}, {"step": "C* + H* → CH*", "times": "1/2", "rev-vdW-DF2": [-0.47, 0.63, 6.5, 7.6, 8.4], "r²SCAN+rVV10": [-0.37, 0.68, 6.0, 7.2, 8.1], "optB88-vdW": [-0.5, 0.66, 6.2, 7.3, 8.2], "RPBE": [-0.54, 0.62, 6.6, 7.7, 8.5], "bonds_at_the_saddle": "C–H 1.53 Å", "log10_prefactor": 13.2}, {"step": "CH* + C* → CHC*", "times": "1/4", "rev-vdW-DF2": [0.72, 1.44, -2.3, 0.4, 2.3], "r²SCAN+rVV10": [0.79, 1.53, -3.2, -0.4, 1.6], "optB88-vdW": [0.68, 1.41, -2.0, 0.6, 2.5], "RPBE": [0.65, 1.41, -2.0, 0.7, 2.5], "bonds_at_the_saddle": "C–C 2.29 Å", "log10_prefactor": 13.0}, {"step": "CHC* + CH* → CHCHC*", "times": "1/4", "rev-vdW-DF2": [0.0, 1.27, -0.5, 1.8, 3.4], "r²SCAN+rVV10": [0.08, 1.4, -1.9, 0.7, 2.5], "optB88-vdW": [-0.05, 1.25, -0.3, 2.0, 3.6], "RPBE": [-0.01, 1.27, -0.6, 1.8, 3.4], "bonds_at_the_saddle": "C–C 2.00 Å", "log10_prefactor": 13.0}, {"step": "CHCHC* + C* → CCHCHC*", "times": "1/4", "rev-vdW-DF2": [-0.53, 1.12, 1.2, 3.2, 4.7], "r²SCAN+rVV10": [-0.42, 1.27, -0.4, 1.9, 3.6], "optB88-vdW": [-0.54, 1.12, 1.2, 3.3, 4.7], "RPBE": [-0.57, 1.12, 1.2, 3.3, 4.7], "bonds_at_the_saddle": "C–C 2.13 Å", "log10_prefactor": 13.1}, {"step": "2 H* → H2*", "times": "23/4", "rev-vdW-DF2": [0.96, 1.01, 4.0, 6.0, 7.3], "r²SCAN+rVV10": [1.18, 1.19, 2.2, 4.4, 6.0], "optB88-vdW": [0.88, 0.95, 4.7, 6.5, 7.8], "RPBE": [0.77, 0.93, 4.9, 6.7, 7.9], "bonds_at_the_saddle": "H–H 0.76 Å", "log10_prefactor": 14.9}, {"step": "H2* → H2(g)", "times": "23/4", "rev-vdW-DF2": [0.05, 0.05, 11.1, 11.0, 11.0], "r²SCAN+rVV10": [0.06, 0.06, 11.0, 10.9, 10.9], "optB88-vdW": [0.06, 0.06, 11.0, 10.9, 10.9], "RPBE": [-0.02, 0.0, 11.8, 11.6, 11.5], "log10_prefactor": 11.4}, {"step": "Ir* → Ir(s)", "reaction_energy_eV": {"rev-vdW-DF2": -1.83, "r²SCAN+rVV10": -1.93, "optB88-vdW": -1.73, "RPBE": -1.72}}]}, {"dose": "H2O", "sum": "CCHCHCHC* + 9/4 CCHCHC* + 28 H2O(g) → 14 CO2(g) + 127/4 H2(g)", "steps": [{"step": "CCHCHCHC* → CHCHCHC* + C*", "rev-vdW-DF2": [0.59, 1.66, -4.9, -1.9, 0.2], "r²SCAN+rVV10": [0.45, 1.64, -4.8, -1.8, 0.3], "optB88-vdW": [0.71, 1.67, -5.1, -2.1, 0.1], "RPBE": [0.73, 1.72, -5.6, -2.5, -0.3], "bonds_at_the_saddle": "C–C 2.58 Å", "log10_prefactor": 12.6}, {"step": "CHCHCHC* → CCHCHC* + H*", "rev-vdW-DF2": [-0.28, 0.32, 11.0, 11.4, 11.7], "r²SCAN+rVV10": [-0.36, 0.27, 11.6, 11.9, 12.1], "optB88-vdW": [-0.21, 0.43, 9.9, 10.5, 11.0], "RPBE": [-0.22, 0.39, 10.3, 10.8, 11.2], "bonds_at_the_saddle": "C–H 1.46 Å", "log10_prefactor": 14.3}, {"step": "CCHCHC* → CHCHC* + C*", "times": "13/4", "rev-vdW-DF2": [0.53, 1.65, -3.9, -0.9, 1.2], "r²SCAN+rVV10": [0.42, 1.69, -4.3, -1.3, 0.9], "optB88-vdW": [0.54, 1.65, -4.0, -0.9, 1.2], "RPBE": [0.57, 1.69, -4.3, -1.2, 0.9], "bonds_at_the_saddle": "C–C 2.13 Å", "log10_prefactor": 13.6}, {"step": "CHCHC* → CHC* + CH*", "times": "13/4", "rev-vdW-DF2": [0.0, 1.27, 0.6, 2.9, 4.5], "r²SCAN+rVV10": [-0.08, 1.32, 0.2, 2.5, 4.1], "optB88-vdW": [0.05, 1.3, 0.4, 2.7, 4.3], "RPBE": [0.01, 1.29, 0.5, 2.8, 4.4], "bonds_at_the_saddle": "C–C 2.00 Å", "log10_prefactor": 14.1}, {"step": "H2O(g) → H2O*", "times": "28", "rev-vdW-DF2": [-0.53, 0.0, 5.3, 5.2, 5.2], "r²SCAN+rVV10": [-0.7, 0.0, 5.3, 5.2, 5.2], "optB88-vdW": [-0.52, 0.0, 5.3, 5.2, 5.2], "RPBE": [-0.08, 0.0, 3.5, 3.5, 3.6]}, {"step": "CHC* → CH* + C*", "times": "13/4", "rev-vdW-DF2": [-0.72, 0.72, 5.1, 6.4, 7.3], "r²SCAN+rVV10": [-0.79, 0.73, 5.1, 6.4, 7.3], "optB88-vdW": [-0.68, 0.74, 5.0, 6.3, 7.2], "RPBE": [-0.65, 0.76, 4.8, 6.1, 7.1], "bonds_at_the_saddle": "C–C 2.29 Å", "log10_prefactor": 12.8}, {"step": "CH* → C* + H*", "times": "13/2", "rev-vdW-DF2": [0.47, 1.1, 2.6, 4.5, 5.8], "r²SCAN+rVV10": [0.37, 1.05, 3.2, 4.9, 6.2], "optB88-vdW": [0.5, 1.17, 1.9, 3.9, 5.3], "RPBE": [0.54, 1.17, 1.9, 3.9, 5.3], "bonds_at_the_saddle": "C–H 1.53 Å", "log10_prefactor": 14.2}, {"step": "2 H* → H2*", "times": "127/4", "values": "as above"}, {"step": "H2* → H2(g)", "times": "127/4", "values": "as above"}, {"step": "CO2* → CO2(g)", "times": "14", "rev-vdW-DF2": [0.17, 0.17, 12.3, 12.5, 12.6], "r²SCAN+rVV10": [0.26, 0.26, 11.4, 11.7, 11.9], "optB88-vdW": [0.22, 0.22, 11.8, 12.0, 12.2], "RPBE": [-0.1, 0.0, 13.0, 13.1, 13.1], "log10_prefactor": 14.0}, {"step": "COH* → CO* + H*", "times": "14", "rev-vdW-DF2": [-0.7, 1.08, 2.9, 4.6, 5.8], "r²SCAN+rVV10": [-0.79, 1.15, 2.1, 4.0, 5.3], "optB88-vdW": [-0.8, 1.11, 2.5, 4.3, 5.6], "RPBE": [-0.86, 1.13, 2.3, 4.1, 5.4], "bonds_at_the_saddle": "O–H 1.33 Å", "log10_prefactor": 14.1}, {"step": "CO* + O* → CO2*", "times": "14", "rev-vdW-DF2": [0.8, 1.28, -0.9, 1.5, 3.2], "r²SCAN+rVV10": [0.99, 1.42, -2.3, 0.4, 2.2], "optB88-vdW": [0.75, 1.3, -1.0, 1.4, 3.0], "RPBE": [0.36, 1.35, -1.5, 1.0, 2.7], "bonds_at_the_saddle": "O–C 1.76 Å", "log10_prefactor": 12.8}, {"step": "H2O* + O* → 2 OH*", "times": "28", "rev-vdW-DF2": [0.49, 0.49, 6.8, 7.7, 8.4], "r²SCAN+rVV10": [0.47, 0.47, 7.0, 7.9, 8.5], "optB88-vdW": [0.48, 0.48, 6.8, 7.8, 8.4], "RPBE": [0.58, 0.58, 5.8, 6.9, 7.7], "bonds_at_the_saddle": "O–H 1.23 Å, H–O 1.20 Å", "log10_prefactor": 12.0}, {"step": "OH* + C* → COH*", "times": "14", "rev-vdW-DF2": [-0.81, 0.9, 3.6, 5.3, 6.5], "r²SCAN+rVV10": [-0.68, 1.03, 2.3, 4.2, 5.5], "optB88-vdW": [-0.81, 0.89, 3.7, 5.4, 6.6], "RPBE": [-1.01, 0.8, 4.7, 6.2, 7.2], "bonds_at_the_saddle": "C–O 2.12 Å", "log10_prefactor": 13.2}, {"step": "OH* → H* + O*", "times": "42", "rev-vdW-DF2": [-0.26, 0.92, 4.7, 6.2, 7.2], "r²SCAN+rVV10": [-0.29, 1.03, 3.5, 5.2, 6.4], "optB88-vdW": [-0.25, 0.96, 4.4, 5.9, 7.0], "RPBE": [-0.2, 0.97, 4.2, 5.8, 6.8], "bonds_at_the_saddle": "O–H 1.43 Å", "log10_prefactor": 14.3}]}]}, "competing_reactions": {"fastest_steps_of_each_reactant_and_ligand": {"Ir(MeCp)(cod)*": [{"step": "Ir(MeCp)(cod)* → Ir(cyclo[CCH2CH2CHCHCH2CH2CH])(MeCp)* + H*", "values": "as above"}, {"step": "Ir(MeCp)(cod)* → Ir(cyclo[C(CH2)CHCHCHCH])(cod)* + H*", "rev-vdW-DF2": [-2.85, 0.61, 6.8, 7.9, 8.7], "r²SCAN+rVV10": [-3.22, 0.57, 7.2, 8.2, 8.9], "optB88-vdW": [-2.68, 0.7, 5.8, 7.1, 8.0], "RPBE": [-1.47, 0.61, 6.7, 7.9, 8.6], "bonds_at_the_saddle": "C–H 1.43 Å", "log10_prefactor": 13.2}, {"step": "Ir(MeCp)(cod)* → Ir(MeCp)(cod)(g)", "rev-vdW-DF2": [1.29, 1.29, 4.1, 6.5, 8.2], "r²SCAN+rVV10": [1.65, 1.65, 0.3, 3.4, 5.6], "optB88-vdW": [1.37, 1.37, 3.3, 5.9, 7.6], "RPBE": [-0.44, 0.0, 13.0, 13.1, 13.1], "log10_prefactor": 17.9}], "H2O*": [{"step": "H2O* → H2O(g)", "rev-vdW-DF2": [0.53, 0.53, 10.0, 10.8, 11.3], "r²SCAN+rVV10": [0.7, 0.7, 8.2, 9.3, 10.1], "optB88-vdW": [0.52, 0.52, 10.1, 10.9, 11.4], "RPBE": [0.08, 0.08, 13.0, 13.1, 13.1], "log10_prefactor": 15.5}, {"step": "H2O* + O* → 2 OH*", "values": "as above"}, {"step": "H2O* → OH* + H*", "rev-vdW-DF2": [0.23, 0.79, 5.2, 6.3, 7.1], "r²SCAN+rVV10": [0.18, 0.86, 4.5, 5.7, 6.6], "optB88-vdW": [0.23, 0.81, 5.0, 6.2, 7.0], "RPBE": [0.38, 0.87, 4.4, 5.7, 6.6], "bonds_at_the_saddle": "O–H 1.48 Å", "log10_prefactor": 13.3}], "(MeCp)*": [{"step": "(MeCp)* → cyclo[C(CH2)CHCHCHCH]* + H*", "rev-vdW-DF2": [-0.49, 0.51, 9.1, 9.9, 10.4], "r²SCAN+rVV10": [-0.62, 0.43, 9.9, 10.5, 11.0], "optB88-vdW": [-0.43, 0.61, 8.0, 9.0, 9.6], "RPBE": [-0.32, 0.66, 7.5, 8.5, 9.3], "bonds_at_the_saddle": "C–H 1.38 Å", "log10_prefactor": 14.3}], "cod*": [{"step": "cod* → cyclo[CCH2CH2CHCHCH2CH2CH]* + H*", "rev-vdW-DF2": [-0.43, 0.13, 12.6, 12.6, 12.6], "r²SCAN+rVV10": [-0.46, 0.09, 13.0, 12.9, 12.9], "optB88-vdW": [-0.35, 0.25, 11.3, 11.5, 11.7], "RPBE": [-0.35, 0.22, 11.5, 11.8, 11.9], "bonds_at_the_saddle": "C–H 1.46 Å", "log10_prefactor": 13.7}, {"step": "cod* → cod(g)", "rev-vdW-DF2": [2.07, 2.07, -2.9, 0.9, 3.6], "r²SCAN+rVV10": [2.54, 2.54, -7.9, -3.2, 0.1], "optB88-vdW": [1.95, 1.95, -1.6, 2.0, 4.5], "RPBE": [-0.05, 0.0, 13.0, 13.1, 13.1], "log10_prefactor": 19.2}]}, "the_precursor_alone": {"about": "One dose and purge of the precursor on the clean face at 400 °C, in rev-vdW-DF2's simulation.", "gases_given_off_less_taken_up_per_nm2": {"H2(g)": 7.5, "Ir(MeCp)(cod)(g)": -1.3, "cyclo[C(CH2)CHCHCHCH](g)": 0.049}, "left_on_each_nm2": {"CCHCHC*": 2.9, "CCHCHCHC*": 1.3}, "one_of_its_routes": "Ir(MeCp)(cod)(g) → Ir(s) + CCHCHCHC* + 9/4 CCHCHC* + 23/4 H2(g)", "steps": [{"step": "Ir(MeCp)(cod)(g) → Ir(MeCp)(cod)*", "values": "as above"}, {"step": "Ir(MeCp)(cod)* → Ir(cyclo[CCH2CH2CHCHCH2CH2CH])(MeCp)* + H*", "values": "as above"}, {"step": "Ir(cyclo[CCH2CH2CHCHCH2CH2CH])(MeCp)* → Ir(MeCp)* + cyclo[CCH2CH2CHCHCH2CH2CH]*", "values": "as above"}, {"step": "cyclo[CCH2CH2CHCHCH2CH2CH]* → cyclo[CCH2CH2CHCCH2CH2CH]* + H*", "values": "as above"}, {"step": "cyclo[CCH2CH2CHCCH2CH2CH]* → cyclo[CCH2CH2CHCCHCH2CH]* + H*", "values": "as above"}, {"step": "cyclo[CCH2CH2CHCCHCH2CH]* → cyclo[CCCH2CH2CCHCH2CH]* + H*", "values": "as above"}, {"step": "cyclo[CCCH2CH2CCHCH2CH]* → cyclo[CCCH2CH2CCCH2CH]* + H*", "values": "as above"}, {"step": "cyclo[CCCH2CH2CCCH2CH]* → CCH2CH2CCCH2CHC*", "values": "as above"}, {"step": "CCH2CH2CCCH2CHC* → CCH2CH2CCCHCHC* + H*", "values": "as above"}, {"step": "CCH2CH2CCCHCHC* → CCH2CH2C* + CCHCHC*", "values": "as above"}, {"step": "Ir(MeCp)* → Ir(cyclo[C(CH2)CHCHCHCH])* + H*", "values": "as above"}, {"step": "Ir(cyclo[C(CH2)CHCHCHCH])* → Ir* + cyclo[C(CH2)CHCHCHCH]*", "values": "as above"}, {"step": "cyclo[C(CH2)CHCHCHCH]* → cyclo[C(CH)CHCHCHCH]* + H*", "values": "as above"}, {"step": "cyclo[C(CH)CHCHCHCH]* → cyclo[C(C)CHCHCHCH]* + H*", "values": "as above"}, {"step": "cyclo[C(C)CHCHCHCH]* → cyclo[C(C)CCHCHCH]* + H*", "values": "as above"}, {"step": "cyclo[C(C)CCHCHCH]* → CCHCHCHCC*", "values": "as above"}, {"step": "CCHCHCHCC* → CCHCHCHC* + C*", "values": "as above"}, {"step": "CCH2CH2C* → CCH2CHC* + H*", "values": "as above"}, {"step": "CCH2CHC* → CCHCHC* + H*", "values": "as above"}, {"step": "C* + H* → CH*", "times": "1/2", "values": "as above"}, {"step": "CH* + C* → CHC*", "times": "1/4", "values": "as above"}, {"step": "CHC* + CH* → CHCHC*", "times": "1/4", "values": "as above"}, {"step": "CHCHC* + C* → CCHCHC*", "times": "1/4", "values": "as above"}, {"step": "2 H* → H2*", "times": "23/4", "values": "as above"}, {"step": "H2* → H2(g)", "times": "23/4", "values": "as above"}, {"step": "Ir* → Ir(s)", "values": "as above"}]}, "by_thermodynamics": {"about": "Each reactant's most favourable overall reaction by itself or with the film, whatever its rate, among the calculated solids and this network's gases, by rev-vdW-DF2's free energy at 300 °C.", "Ir(MeCp)(cod)": {"reaction": "Ir(MeCp)(cod)(g) → Ir(s) + 37/4 C(s) + 19/4 CH4(g)", "electronic energy, and free energy at 200, 300 and 400 °C with each gas at 1 bar, in eV": {"rev-vdW-DF2": [-5.68, -8.34, -8.84, -9.31], "r²SCAN+rVV10": [-5.86, -8.53, -9.02, -9.5], "optB88-vdW": [-5.87, -8.53, -9.03, -9.5], "RPBE": [-5.0, -7.67, -8.16, -8.64]}, "agreement": "The functionals agree on the sign at 300 °C, where they differ by up to 0.87 eV, or 10% of its mean size."}, "H2O": "none"}, "decomposition_in_the_gas": {"method": "Single points in Gaussian bases in our DFT code, on PBE0-D3(BJ) structures, for the single steps that a search with the learned potential OrbMol-v2 found likeliest. Saddles have transition-state theory's rates, and bonds that break without one a ceiling, from rejoining at every collision. The rates are for 10 Pa of the vapour in 100 Pa of N2, and are forward ones alone, so less is lost where the products rejoin. Surfaces, chains and routes of several steps aren't counted, and can be far faster. Against 5 measured rates of silanes' and aluminium alkyls' eliminations at high pressure, the rates were off by a mean factor of 18.1 in ωB97M-V, 19.8 in PBE0-D3(BJ) and 86.0 in r²SCAN-D4. As free-energy barriers, in ωB97M-V, 8 differences between them of over 0.2 eV (0.68 on average) were 29% off, and 100% had the right sign. So ωB97M-V missed our pass mark (tenfold, with differences under 50% off and 85% right in sign). No transition metal's rate was checked, nor the slowing at low pressure. These rates aren't in the simulation.", "Ir(MeCp)(cod)": {"fastest_at_400_°C": "Ir(MeCp)(cod) → Ir(cyclo[CH2CH2CHCHCH2CHCHCH])(MeCp) + H", "doubts": ["A cyclic diene can pass its hydrogens to the metal and on to another ligand, or lose them as H2, in several steps, which the total lacks."], "log10 of a ceiling on the calculated channels' forward rate per second at 200, 300 and 400 °C": {"ωB97M-V": [-23.8, -17.2, -12.4], "PBE0-D3(BJ)": [-21.4, -15.3, -10.9], "r²SCAN-D4": [-20.0, -14.2, -10.0], "ωB97M(2)": [-23.6, -16.8, -12.2]}}, "H2O": {"fastest_at_400_°C": "H2O → OH + H", "log10 of a ceiling on the calculated channels' forward rate per second at 200, 300 and 400 °C": {"ωB97M-V": [-45.4, -36.0, -29.4], "PBE0-D3(BJ)": [-44.1, -35.0, -28.5], "r²SCAN-D4": [-44.1, -34.9, -28.5], "ωB97M(2)": [-45.7, -36.3, -29.6], "CCSD(T)": [-45.7, -36.3, -29.6]}}}}, "simulated_growth": {"about": "Simulated every 25 °C. Growth is the metal's atoms a nm² in the last cycle, and counts from 0.15. It's unlimited, as in chemical vapour deposition, if it's over 30 or if a dose of the precursor by itself still deposits over a quarter as much after 200 to 1,900 s of it, on the shared steps, which lack any traps or routes that this cycle's add. That deposit may then still be changing, by tenfold or more. What one reactant deposits otherwise is named at about that share, and etching is a net loss of the metal. Such rates assume an endless supply of gas. Self-limited growth needn't be saturated, since the cycle may clear the residues that stop a reactant by itself. A window is where growth is self-limited, the metal's share of the deposit is within 9 at.% of the film's, the precursor doesn't go on depositing with its residues, and no foreign solid is named. One is named only if it's favoured at the end of every dose (in unlimited growth, of the precursor's), among the elements and the incomplete set of compounds, nearly all binary, that were calculated. The face also has to hold over one atom a nm² of each of its foreign elements, even if only in whole ligands, so a solid may be favoured within a window too. Of several, the one that gains most for each of its atoms is named, though another may be more stable. Where the cycles swing, and no solid passes that test in all of them, one that passes it in over half of them is named. Wherever growth passed those tests as self-limited, up to five cycles were also run with the precursor's dose 100 times as long, and likewise with that of any co-reactant with Al or Zn. The precursor's part of a deposit is its metal, and that co-reactant's is all the rest. Unless that part was then under 4.5 atoms a nm², or under 7.5 times the usual growth, whole runs followed with the dose 10 and 100 times as long, and one that swings gives its mean. A rise from one length to the next is steep if each usual dose's length adds over 0.15 atoms a nm², and over a quarter of the usual growth. Growth doesn't count as self-limited where that part passes 45 atoms a nm² (80 for the precursor on a metal, with a co-reactant of Si or B, or with one of Al or Zn where the precursor alone deposits under 0.15) with or after a steep rise, even if it then levels off. Where the hundredfold dose gave under 45, but over 13.5 and over 22.5 times the usual growth, a dose 1,000 times as long was run too, which counts only if its own rise is steep. All those runs start from the clean face, which a longer dose can poison sooner, so a rise can be missed. The amounts are given up to 400 °C, and not for the further runs. All four functionals put every checked deposition from a halide, a carbonyl or RuO4 too far uphill, by about half of its enthalpy's mean size, so a lack of growth, or etching, may be false even where they agree.", "doubt": "The precursor's carbon has no sink in the model's main runs, so any that stays shuts the face, and limits the growth by assumption. A lack of deposition by the precursor alone, or a window's upper end, is therefore no sign that it's stable. In the other limit, if its carbon can also become graphite with no barrier, which may be too easy, the precursor alone first goes on depositing at 400 °C in rev-vdW-DF2. Only bare C atoms and chains become graphite, so any other fragments can jam the face, and delay that by over 100 K. At 375 °C in rev-vdW-DF2; 425 °C in r²SCAN+rVV10 the cycles don't settle, but swing, and their mean is given. Such swings need the model's uniform layer, and may not be real.", "rev-vdW-DF2": {"outcomes": {"50 to 425 °C": "no growth of Ir, with solid C favoured", "450 to 475 °C": "self-limited growth, with solid C favoured", "500 to 650 °C": "self-limited growth"}, "°C": [100, 150, 200, 250, 300, 350, 400], "Ir in a cycle": [0, 0, 0, 0, 0, 0, 0], "Ir from the precursor alone, with no sink for its carbon": [0, 0, 0, 0.013, 0, 0, 0], "Ir from the precursor alone, if its residues can form solids, and its carbon graphite, with no barrier": [0, 0, 0, 0.013, 0, 0, 0.7], "still_changing_in_the_last_cycle": "400 to 425 °C", "where_the_layer_swings_from_cycle_to_cycle_so_that_the_last_ones'_mean_is_given": "375 and 450 to 475 °C", "C left in broken ligands by its first dose": [12, 12, 12, 12, 15, 18, 18], "at_400_°C_where_the_cycles_give_no_growth": {"left_on_each_nm2": {"O*": 7.8, "CCHCHC*": 2.9, "CCHCHCHC*": 1.3}}}, "r²SCAN+rVV10": {"outcomes": {"50 °C": "no growth of Ir", "75 to 400 °C": "no growth of Ir, with solid C favoured", "425 to 650 °C": "self-limited growth"}, "°C": [100, 150, 200, 250, 300, 350, 400], "Ir in a cycle": [0, 0, 0, 0.005, 0, 0, 0], "Ir from the precursor alone, with no sink for its carbon": [0, 0, 0, 0, 0, 0, 0], "Ir from the precursor alone, if its residues can form solids, and its carbon graphite, with no barrier": [0, 0, 0, 0.005, 0, 0, 0.67], "where_the_layer_swings_from_cycle_to_cycle_so_that_the_last_ones'_mean_is_given": "425 to 525 °C", "C left in broken ligands by its first dose": [12, 12, 12, 12, 13, 18, 18], "at_400_°C_where_the_cycles_give_no_growth": {"left_on_each_nm2": {"O*": 7.8, "CCHCHC*": 2.9, "CCHCHCHC*": 1.3}, "most_limiting_step": "CCH2CH2CCCHCHC* → CCH2CH2C* + CCHCHC*, in the dose and purge of Ir(MeCp)(cod). Its barrier on the bare face is 1.61 eV. Made ten times faster both ways, it raises the growth a few cycles later from 0.0027 to 1.3, the most of 48 tried that pile up no residue. Over the last 20 of 200 more cycles the mean growth is 1.3 with that haste, and 0.0027 without."}}, "optB88-vdW": {"outcomes": {"50 to 425 °C": "no growth of Ir, with solid C favoured", "450 to 650 °C": "self-limited growth"}, "°C": [100, 150, 200, 250, 300, 350, 400], "Ir in a cycle": [0, 0, 0, 0, 0, 0, 0], "Ir from the precursor alone, with no sink for its carbon": [0, 0, 0, 0.015, 0, 0, 0], "Ir from the precursor alone, if its residues can form solids, and its carbon graphite, with no barrier": [0, 0, 0, 0.017, 0, 0, 0], "where_the_layer_swings_from_cycle_to_cycle_so_that_the_last_ones'_mean_is_given": "425 °C", "C left in broken ligands by its first dose": [12, 12, 12, 13, 19, 20, 20], "at_400_°C_where_the_cycles_give_no_growth": {"left_on_each_nm2": {"O*": 7.8, "CCHCHC*": 2.4, "CCHCHCHC*": 1.4, "CCH2CH2CCCHCHC*": 0.38}}}, "RPBE": {"outcomes": {"50 to 650 °C": "no growth of Ir"}, "°C": [100, 150, 200, 250, 300, 350, 400], "Ir in a cycle": [0, 0, 0, 0, 0, 0, 0], "Ir from the precursor alone, with no sink for its carbon": [0, 0, 0, 0, 0, 0, 0], "Ir from the precursor alone, if its residues can form solids, and its carbon graphite, with no barrier": [0, 0, 0, 0, 0, 0, 0], "C left in broken ligands by its first dose": [0, 0, 0, 0, 0, 0, 0], "at_400_°C_where_the_cycles_give_no_growth": {"left_on_each_nm2": {"O*": 3.9}, "most_limiting_step": "Ir(MeCp)(cod)* → Ir(cyclo[C(CH2)CHCHCHCH])(cod)* + H*, in the dose and purge of Ir(MeCp)(cod). Its barrier on the bare face is 0.61 eV. Made ten times faster both ways, it raises the growth a few cycles later from 2.9e-08 to 2.9e-07, the most of 40 tried that pile up no residue. Over the last 20 of 200 more cycles the mean growth is 2.9e-07 with that haste, and 2.9e-08 without."}}, "rev-vdW-DF2, if every adsorbate crowds every other": {"50 to 375 °C": "no growth of Ir, with solid C favoured", "400 to 425 °C": "self-limited growth, with solid C favoured", "450 to 650 °C": "self-limited growth"}}, "one_simulated_cycle": {"about": "The mean of the last 36 of the 100 cycles, which swing, of rev-vdW-DF2's simulation at 450 °C, on each nm². Only the largest amounts are given.", "doses": [{"dose": "Ir(MeCp)(cod)", "gases_given_off_less_taken_up": {"H2O(g)": 0.56, "H2(g)": 0.32, "Ir(MeCp)(cod)(g)": -0.15, "CO2(g)": 0.044, "CO(g)": 0.015, "O2(g)": 0.012, "cyclo[C(CH2)CHCHCHCH](g)": 0.0086}, "left_after_its_purge": {"O*": 7.0, "CCHCHC*": 2.9, "CCHCHCHC*": 1.3}}, {"dose": "H2O", "gases_given_off_less_taken_up": {"H2(g)": 6.0, "H2O(g)": -5.5, "CO2(g)": 2.0, "O2(g)": 0.36, "CO(g)": 0.025}, "left_after_its_purge": {"O*": 7.7, "CCHCHC*": 2.6, "CCHCHCHC*": 1.2}}]}, "simulated_window_up_to_400_°C": {"rev-vdW-DF2": "none", "r²SCAN+rVV10": "none", "optB88-vdW": "none", "RPBE": "none", "agreement": "No functional has one.", "rev-vdW-DF2, if every adsorbate crowds every other": "none"}}